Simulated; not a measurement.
{"formula": "RbInThCl6", "space_group": "P-31c", "property": "orbital make-up of the electronic states", "method": {"name": "r²SCAN+rVV10, with Löwdin's projections of the states", "program": "our DFT code", "known_error": "In our tests on 61 crystals, our DFT code and VASP agreed within 0.05 eV on a centre and 1 point on a share nine times in ten, but another choice of orbitals often changes a share by 10 to 60% of itself, and typically moves a centre by 0.1 eV, or by 0.3 for an early metal's d and 0.7 for a metal's p."}, "notes": ["Our DFT code projects the states on free atoms' orbitals, made orthogonal by Löwdin's method, and our own script averages over energy, so counts and shares are approximate.", "A shell's centre is the mean energy of the middle 80% of its filled states, over all its element's atoms, and its marks are the means around their 10% and 90% points. Its count includes its share of the bonds, so a formally empty shell has one too.", "Energies are from the valence-band top, and states are counted down to −12 eV, or −17 for Rb 4p, In 5s, In 5p, Th 6d and Cl 3p. A shell may have gaps between its marks, so its centre is a mean and needn't be a level. Weight in a distant band can pull a mark far out, and the centre too.", "The shares of the highest filled and the lowest empty state are means over any states that are degenerate with them. Those within 0.3 eV can differ, since a flatter band nearby can outweigh that state.", "In reality the 5f states of Th are much changed by spin–orbit coupling and by correlation, which are left out, so their figures are only a rough guide.", "The rest of the states lies in shells that aren't named, such as most elements' outer s, or in no orbital, as between the atoms. Most metals' empty p shells aren't projected on, so their neighbours' counts and shares take in part of that weight.", "The d shell of Th is wide enough to take in part of the neighbours' states, so its weight in the filled states can be too high.", "The f shell of Th is empty in the free atom, so its count is mixed in from other states, and its weight in the filled states depends much on the projection.", "r²SCAN puts the empty f levels of Th too low, so their share of the lowest empty states can be too high.", "These states are calculated without spin–orbit coupling, which would split In 5p, Rb 4p, Th 5f and Th 6d.", "The remaining notes are on the crystal's structure and ground state.", "The gap of a halide in r²SCAN+rVV10 is typically 25 to 35% too narrow, by our tests."], "structure": {"cell": {"a": 7.977, "c": 11.365}, "sites": [["Rb", "2c", "1/3", "2/3", 0.25], ["In", "2b", 0, 0, 0], ["Th", "2d", "2/3", "1/3", 0.25], ["Cl", "12i", 0.0555, 0.3833, 0.6185]], "relaxed_in": "r²SCAN+rVV10", "starting_structure": "a calculated one from the Alexandria database"}, "values": {"filled_shells": {"Rb 4p": {"electrons_per_atom": 6.0, "centre_eV": -9.66, "lower_mark_eV": -9.7, "upper_mark_eV": -9.6}, "In 5s": {"electrons_per_atom": 2.0, "centre_eV": -1.77, "lower_mark_eV": -4.2, "upper_mark_eV": -0.2}, "In 5p": {"electrons_per_atom": 0.7, "centre_eV": null, "lower_mark_eV": null, "upper_mark_eV": -2.2}, "Th 6d": {"electrons_per_atom": 2.0, "centre_eV": null, "lower_mark_eV": null, "upper_mark_eV": -2.4}, "Th 5f": {"electrons_per_atom": 0.6, "centre_eV": -2.14, "lower_mark_eV": -2.7, "upper_mark_eV": -1.2}, "Cl 3p": {"electrons_per_atom": 5.4, "centre_eV": -2.4, "lower_mark_eV": -3.5, "upper_mark_eV": -1.6}}, "shares_within_0.3_eV_of_the_valence_band_top_percent": {"In 5s": 54, "Cl 3p": 39, "Th 5f": 2, "Th 6d": 2, "the rest": 3}, "shares_within_0.3_eV_of_the_conduction_band_bottom_percent": {"Th 5f": 73, "In 5p": 18, "Th 6d": 4, "Cl 3p": 1, "the rest": 4}, "shares_of_the_highest_filled_state_percent": {"In 5s": 52, "Cl 3p": 44, "Th 5f": 3, "the rest": 2}, "shares_of_the_lowest_empty_state_percent": {"In 5p": 56, "Th 5f": 21, "Th 6d": 12, "Cl 3p": 1, "the rest": 11}}, "ground_state": {"method": "r²SCAN+rVV10", "program": "our DFT code", "energy_above_hull_meV_per_atom": 86, "magnetic_order": "none"}, "notes_on_the_results": {"notes": ["Part of In 5p lies far down, among the s bands, which pull its lower mark down to −14.4 eV, and can pull its centre too, which comes out at −4.82 eV, so neither is given as a value.", "Part of Th 6d lies far down, among the s bands, which pull its lower mark down to −14.7 eV, and can pull its centre too, which comes out at −4.89 eV, so neither is given as a value.", "The highest energy at which Rb 4p holds most of the states is −9.62 eV, and the next band begins 5.30 eV above that."]}, "run_times": {"this_property": ["Our DFT code, r²SCAN+rVV10 single point with density of states (18 atoms, 48 k-points, 320-point k-mesh for the density of states): 37 s on 16 vCPUs (Intel Xeon)."]}}